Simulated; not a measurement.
{"formula": "TiPdPtAu", "space_group": "I-4m2", "property": "electron–phonon coupling and superconductivity", "method": {"name": "Harmonic phonons and their coupling to the electrons by linear response in r²SCAN, without spin–orbit coupling, and then the isotropic Eliashberg equations, with an assumed μ* of 0.13, the conventional value (arXiv:cond-mat/9604124), which we take at the phonons' root mean square energy", "program": "dft", "known_error": "In our tests on 39 superconductors it gave 0.3 to 5.5 times the measured transition temperature, and typically 1.3 times, on 20 its λ was typically 1.5 times the value inferred from experiment, and a few metals that hardly superconduct, or don't, got transitions of up to 12 K."}, "notes": ["The mesh of phonons stands for a supercell 11 Å wide. The electrons' smearing of 0.4 eV, with which the phonons were calculated, can hide a weak charge-density wave. For the sums over the Fermi surface, the phonons and their coupling were interpolated onto a much denser mesh.", "Spin–orbit coupling is left out, which may matter with Pt and Au.", "A transition temperature of zero means that none was found down to 0.1 K."], "structure": {"cell": {"a": 3.976, "c": 7.84}, "sites": [["Ti", "2a", 0, 0, 0], ["Pd", "2c", 0, 0.5, 0.25], ["Pt", "2d", 0, 0.5, 0.75], ["Au", "2b", 0, 0, 0.5]], "relaxed_in": "r²SCAN", "starting_structure": "a calculated one from the Alexandria database"}, "values": {"electron_phonon_coupling_lambda": 0.16, "lambda_by_the_element_that_moves": {"Ti": 0.05, "Pd": 0.03, "Pt": 0.04, "Au": 0.04}, "three_lowest_branches_share_of_lambda_percent": 26, "most_strongly_coupled_share_of_the_zone_that_gives_half_of_lambda_percent": 46, "superconducting_temperature_K": 0.0, "superconducting_temperature_at_other_mu_star_K": {"0.10": 0, "0.16": 0}, "superconducting_temperature_anisotropic_K": 0.0, "sommerfeld_coefficient_with_phonon_enhancement_mJ_per_K2_per_mol_of_formula_units": 4.0, "states_of_both_spins_at_fermi_level_per_eV_per_atom": 0.37, "plasma_energy_eV": 4.2, "root_mean_square_fermi_speed_1e6_m_per_s": 0.54, "coupling_weighted_logarithmic_mean_phonon_energy_meV": 17, "coupling_weighted_root_mean_square_phonon_energy_meV": 20, "lambda_times_mean_square_phonon_energy_meV2": 60, "phonon_energy_below_which_half_of_lambda_lies_meV": 18, "highest_phonon_energy_meV": 30}, "ground_state": {"method": "r²SCAN", "program": "dft", "energy_above_hull_meV_per_atom": 6, "magnetic_order": "none"}, "notes_on_the_results": {"notes": ["With an eighth of the points on the mesh for the Fermi surface, λ comes out within 1%. The full mesh's density of states is within 3% of the converged one. The phonons' own mesh wasn't refined. At q = (0.5, 0, 0.5) in the reciprocal axes of the cell that is given, where a distortion would double the primitive cell, the phonons are merely interpolated, so an instability there could be missed."]}, "run_times": {"this_property": ["r²SCAN single point (4 atoms, 128 k-points): 6 s on 4 vCPUs (Intel Xeon).", "r²SCAN relaxation (4 atoms, 600 k-points, 4 steps): 14 s on 4 vCPUs (Intel Xeon).", "r²SCAN relaxation (4 atoms, 3,456 k-points, 4 steps): 21 s on 16 vCPUs (Intel Xeon).", "r²SCAN DFPT electron–phonon coupling with its ground state, Boltzmann resistivity and Eliashberg equations (4 atoms, 432 k-points, 16-point q-mesh, 8,192-point fine k- and q-mesh): 1.8 h on 16 vCPUs (Intel Xeon).", "Together these used 30 vCPU-hours."]}}